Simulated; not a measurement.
{"formula": "Sc4Zn2InGa", "space_group": "R-3m", "property": "electric field gradients and quadrupole couplings", "method": {"name": "r²SCAN", "program": "dft", "known_error": "In our tests on 74 crystals, 83 quadrupole couplings of various elements lay typically 10% from the measured ones, and within 25% four times in five, though small ones can be far off."}, "notes": ["The gradients are for atoms at rest. Vzz is the tensor's principal value of largest size. A coupling is the size of eQVzz/h, for the isotope's tabulated quadrupole moment Q (Stone, IAEA, INDC(NDS)-0833, 2021). A site's number counts its element's sites in the structure's order.", "Spin–orbit coupling is left out, which can move the gradients at and beside In. In our tests it moved some heavy elements' by next to nothing, and Bi's in Bi₂Se₃ by over half."], "caution": "Some of these results are doubtful; see the notes after them.", "values": {"sites": {"Sc1": {"Vzz_1e21_V_per_m2": 0.21, "asymmetry": 0.0, "isotope": "45Sc", "quadrupole_coupling_size_MHz": 1.12, "highest_NQR_line_MHz": 0.241}, "Sc2": {"Vzz_1e21_V_per_m2": -0.35, "asymmetry": 0.0, "isotope": "45Sc", "quadrupole_coupling_size_MHz": 1.84, "highest_NQR_line_MHz": 0.395}, "Zn": {"Vzz_1e21_V_per_m2": -0.01}, "In": {"Vzz_1e21_V_per_m2": 0.2, "asymmetry": 0.0, "isotope": "115In", "quadrupole_coupling_size_MHz": 3.7, "highest_NQR_line_MHz": 0.617}, "Ga": {"Vzz_1e21_V_per_m2": -0.22, "asymmetry": 0.0, "Vzz_axis": "along c (towards a neighbouring Sc)", "isotope": "69Ga", "quadrupole_coupling_size_MHz": 0.894, "highest_NQR_line_MHz": 0.447}}}, "structure": {"cell": {"a": 4.792, "c": 23.459}, "sites": [["Sc", "6c", 0, 0, 0.1293], ["Sc", "6c", 0, 0, 0.3796], ["Zn", "6c", 0, 0, 0.2529], ["In", "3a", 0, 0, 0], ["Ga", "3b", 0, 0, 0.5]], "relaxed_in": "r²SCAN", "starting_structure": "a calculated one from the Alexandria database"}, "ground_state": {"method": "r²SCAN", "program": "dft", "energy_above_hull_meV_per_atom": 12, "magnetic_order": "none"}, "notes_on_the_results": {"notes": ["By Löwdin's projections, Ga's p orbital along the axis of Vzz holds 1.02 electrons, and the two across it 1.03 each on average. These counts move charge from anions to cations, so they compare only between sites with like neighbours, and to about 0.03 electron. In our tests an imbalance of under 0.2 electron followed the gradient poorly.", "At Sc1, Sc2, Zn and In, a coarser mesh of k-points may change the gradient by up to a quarter, or by 0.04 × 10²¹ V/m² where it is small.", "At Zn the asymmetry comes out as 0.00, and 67Zn's coupling and highest NQR line as 0.033 and 0.01 MHz. Only Vzz is given as a value, and it shows only that the gradient is near zero, since in a metal so small a one may be mostly the k-mesh's noise."]}, "run_times": {"this_property": ["r²SCAN single point with electric field gradients, 2 runs (8 atoms): 8 s (1,323 k-points) and 17 s (2,916 k-points) on 16 vCPUs (AMD EPYC).", "r²SCAN single point (8 atoms, 784 k-points): 22 s on 4 vCPUs (AMD EPYC).", "Together these used 8.1 vCPU-minutes."]}}